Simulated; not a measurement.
{"formula": "Mn3Si2Se6", "space_group": "P-31c", "property": "magnetic ground state among collinear orders", "method": {"name": "r²SCAN", "program": "dft", "known_error": "On insulators without a U in our tests, it told rightly whether a magnet has a net moment or is an antiferromagnet in 124 of 135, missed measured ordered moments by 0.4 μB on average, and gave an order to 9 of 22 that really have none. Its competing phases and elements may have used any of our builds. Put on one zero, their energies agreed within 0.13 meV per atom in nine of ten, but about one magnetic run in fifty ended in another state."}, "notes": ["The moments are spins alone, and a site's is that within a sphere whose radius is about 0.4 of its atom's shortest bond.", "A label such as Mn1 counts that element's sites, in the structure's order."], "caution": "Some of these results are doubtful; see the notes after them.", "structure": {"cell": {"a": 6.501, "c": 13.514}, "sites": [["Mn", "2c", "1/3", "2/3", 0.25], ["Mn", "4f", "1/3", "2/3", -0.0037], ["Si", "4e", 0, 0, 0.0849], ["Se", "12i", -0.0038, 0.3385, 0.6265]], "relaxed_in": "r²SCAN", "starting_structure": "a calculated one from the Materials Project"}, "values": {"magnetic_order": "ferrimagnetic", "kind_of_order_is_decided_in_this_method": true, "net_moment_μB_per_formula_unit": 5.0, "magnetisation_T": 0.24, "site_moments_μB": {"Mn1": -4.37, "Mn2": 4.44}, "list_of_orders": [{"order": "spins opposed in none of the Mn1–Mn2 pairs at 3.49 Å, all of the Mn2–Mn2 pairs at 3.76 Å and all of the Mn1–Mn2 pairs at 5.03 Å", "energy_meV_per_magnetic_atom": -48}, {"order": "the ground state's order (spins opposed in all of the Mn1–Mn2 pairs at 3.49 Å, none of the Mn2–Mn2 pairs at 3.76 Å and all of the Mn1–Mn2 pairs at 5.03 Å)", "energy_meV_per_magnetic_atom": -48}, {"order": "spins opposed in all of the Mn1–Mn2 pairs at 3.49 Å, 1/3 of the Mn2–Mn2 pairs at 3.76 Å and 2/3 of the Mn1–Mn2 pairs at 5.03 Å", "energy_meV_per_magnetic_atom": -45}, {"order": "parallel spins", "energy_meV_per_magnetic_atom": 0}]}, "ground_state": {"method": "r²SCAN", "program": "dft", "energy_above_hull_meV_per_atom": 9}, "notes_on_the_results": {"notes": ["By their coarse meshes of k-points, the list's energies can be several meV off.", "Spins are opposed in all of the Mn1–Mn2 pairs at 3.43 Å and in none of the Mn2–Mn2 pairs at 3.75 Å.", "This is the lowest state found from 17 collinear starts. The list's distances and energies, per Mn, are from rougher runs with fewer k-points, on the structure relaxed from parallel spins. With the two compared states relaxed and with the full k-points, this state lies 50 meV per Mn below parallel spins. The order that is lowest in the list ends 1.1 meV per Mn above this one. In rougher runs, whose k-points may differ, another magnetic order lies only 0.3 meV per Mn below the one that is given, and has a gap in r²SCAN that is about 0.5 eV wider. The list leaves out further states, from −43 up.", "Without a U, the gap in r²SCAN of a compound with moments on an open d shell can be several times too narrow."]}}